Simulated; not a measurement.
{"formula": "C6H2N10O10", "space_group": "P2_1/c", "property": "Bader charges", "method": {"name": "r²SCAN+rVV10, with Bader's analysis of the density", "program": "our DFT code", "known_error": "In our tests on over 100 crystals, our DFT code's and VASP's mean charges of an element differed by 0.01 e in the median, and by about 0.3 e at most, in perchlorates, where our DFT code's match a calculation with all the electrons."}, "notes": ["Sites are numbered by element in the order of the structure's list, and are given only where an element's atoms differ by 0.05 e or more.", "A Bader charge is not an oxidation state: in a salt it's usually smaller, and in an alloy it also counts how the atoms share the space.", "Our own script averages the atoms' charges, and gives any maximum of the density on a bond between two like atoms of a non-metal or metalloid to those atoms.", "The remaining notes are on the crystal's structure and ground state.", "In a crystal of molecules, the gap in r²SCAN+rVV10 was typically 35 to 45% narrower than by G₀W₀ in our tests."], "structure": {"cell": {"a": 7.219, "b": 7.395, "c": 13.47, "beta": 118.54}, "sites": [["C", "4e", 0.0294, 0.1531, 0.1024], ["C", "4e", 0.2285, 0.2425, 0.1481], ["C", "4e", 0.4057, 0.212, 0.1241], ["H", "4e", 0.4656, 0.0738, 0.1374], ["O", "4e", 0.0507, 0.154, 0.7236], ["O", "4e", 0.1925, 0.138, 0.4534], ["O", "4e", 0.3084, 0.7198, 0.7022], ["O", "4e", 0.3934, 0.5231, 0.8368], ["O", "4e", 0.457, 0.203, 0.9666], ["N", "4e", 0.0591, 0.5208, 0.4792], ["N", "4e", 0.0755, 0.719, 0.3487], ["N", "4e", 0.2379, 0.1384, 0.7211], ["N", "4e", 0.3449, 0.2358, 0.5024], ["N", "4e", 0.4129, 0.6655, 0.7983]], "relaxed_in": "r²SCAN+rVV10", "starting_structure": "a measured one from the Crystallography Open Database"}, "values": {"mean_charges_e": {"C": 0.74, "H": 0.21, "O": -0.41, "N": -0.08}, "charges_of_unlike_sites_e": {"C1": 1.09, "C2": 0.66, "C3": 0.47, "O1": -0.3, "O2": -0.44, "O3": -0.43, "O4": -0.43, "O5": -0.43, "N1": -0.47, "N2": -0.44, "N3": -0.5, "N4": 0.52, "N5": 0.5}, "mean_basin_volumes_Å3": {"C": 6.7, "H": 4.9, "O": 15.2, "N": 10.7}}, "ground_state": {"method": "r²SCAN+rVV10", "program": "our DFT code", "energy_above_hull_meV_per_atom": 894, "magnetic_order": "none"}, "notes_on_the_results": {"notes": ["The basins leave out 2% of the cell, where the density is under 0.001 electrons per bohr³."]}, "run_times": {"this_property": ["Our DFT code, r²SCAN+rVV10 single point with Bader charges (56 atoms, 60 k-points): 61 s on 16 vCPUs (Intel Xeon)."]}}